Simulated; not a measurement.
{"formula": "Pd6AgZn2", "space_group": "Fmmm", "property": "electric field gradients and quadrupole couplings", "method": {"name": "r²SCAN", "program": "our DFT code", "known_error": "In our tests on 74 crystals, 83 quadrupole couplings of various elements lay typically 10% from the measured ones, and within 25% four times in five, though small ones can be far off."}, "notes": ["The gradients are for atoms at rest. Vzz is the tensor's principal value of largest size. A coupling is the size of eQVzz/h, for the isotope's tabulated quadrupole moment Q (Stone, IAEA, INDC(NDS)-0833, 2021). A site's number counts its element's sites in the structure's order."], "caution": "Some of these results are doubtful; see the notes after them.", "structure": {"cell": {"a": 4.102, "b": 10.537, "c": 12.304}, "sites": [["Pd", "8h", 0, 0.3336, 0], ["Pd", "16m", 0, 0.1575, 0.1719], ["Ag", "4a", 0, 0, 0], ["Zn", "8i", 0, 0, 0.3383]], "relaxed_in": "r²SCAN", "starting_structure": "a calculated one from the Alexandria database"}, "values": {"sites": {"Pd1": {"Vzz_1e21_V_per_m2": -2.21, "asymmetry": 0.33, "isotope": "105Pd", "quadrupole_coupling_size_MHz": 35.3, "highest_NQR_line_MHz": 10.4}, "Pd2": {"Vzz_1e21_V_per_m2": 2.35, "asymmetry": 0.82, "isotope": "105Pd", "quadrupole_coupling_size_MHz": 37.5, "highest_NQR_line_MHz": 10.2}, "Ag": {"Vzz_1e21_V_per_m2": -1.27, "asymmetry": 0.73}, "Zn": {"Vzz_1e21_V_per_m2": -1.02, "asymmetry": 0.34, "Vzz_axis": "along b", "isotope": "67Zn", "quadrupole_coupling_size_MHz": 3.0, "highest_NQR_line_MHz": 0.88}}}, "ground_state": {"method": "r²SCAN", "program": "our DFT code", "energy_above_hull_meV_per_atom": 39, "magnetic_order": "none"}, "notes_on_the_results": {"notes": ["The gradient at Pd1 and Pd2 is what is left of large parts that cancel. In our repeats of gradients over 0.3 × 10²¹ V/m² that passed our other checks, our DFT code's and VASP's sizes differed by over a quarter at 3 of 36 sites of Pd and 12 of 55 of Pt.", "At Pd1, Pd2 and Ag, a coarser mesh of k-points may change the gradient by up to a quarter, or by 0.04 × 10²¹ V/m² where it is small.", "Where the asymmetry is near 1, Vzz's sign and axis say little."]}, "run_times": {"this_property": ["Our DFT code, r²SCAN single point with electric field gradients, 2 runs (9 atoms): 10 s (1,536 k-points) and 31 s (3,000 k-points) on 16 vCPUs (AMD EPYC)."]}}